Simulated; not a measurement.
{"formula": "LaRu2Sb2", "space_group": "I4/mmm", "property": "electric field gradients and quadrupole couplings", "method": {"name": "r²SCAN", "program": "dft", "known_error": "In our tests on 74 crystals, 83 quadrupole couplings of various elements lay typically 10% from the measured ones, and within 25% four times in five, though small ones can be far off."}, "notes": ["The gradients are for atoms at rest. Vzz is the tensor's principal value of largest size. A coupling is the size of eQVzz/h, for the isotope's tabulated quadrupole moment Q (Stone, IAEA, INDC(NDS)-0833, 2021).", "Spin–orbit coupling is left out, which can move the gradients at and beside Sb. In our tests it moved some heavy elements' by next to nothing, and Bi's in Bi₂Se₃ by over half."], "caution": "Some of these results are doubtful; see the notes after them.", "values": {"sites": {"La": {"Vzz_1e21_V_per_m2": -6.18, "asymmetry": 0.0, "isotope": "139La", "quadrupole_coupling_size_MHz": 30.8, "highest_NQR_line_MHz": 6.6}, "Ru": {"Vzz_1e21_V_per_m2": -2.13, "asymmetry": 0.0, "isotope": "101Ru", "quadrupole_coupling_size_MHz": 23.7, "highest_NQR_line_MHz": 7.11}, "Sb": {"Vzz_1e21_V_per_m2": 16.2, "asymmetry": 0.0, "Vzz_axis": "along c", "isotope": "121Sb", "quadrupole_coupling_size_MHz": 213, "highest_NQR_line_MHz": 63.9}}}, "structure": {"cell": {"a": 4.447, "c": 11.14}, "sites": [["La", "2a", 0, 0, 0], ["Ru", "4d", 0, 0.5, 0.25], ["Sb", "4e", 0, 0, 0.3668]], "relaxed_in": "r²SCAN", "starting_structure": "a calculated one from the Alexandria database"}, "ground_state": {"method": "r²SCAN", "program": "dft", "energy_above_hull_meV_per_atom": 102, "magnetic_order": "none"}, "notes_on_the_results": {"notes": ["By Löwdin's projections, Sb's p orbital along the axis of Vzz holds 1.03 electrons, and the two across it 1.17 each on average. These counts move charge from anions to cations, so they compare only between sites with like neighbours, and to about 0.03 electron. In our tests an imbalance of under 0.2 electron followed the gradient poorly.", "At La and Ru, a coarser mesh of k-points may change the gradient by up to a quarter, or by 0.04 × 10²¹ V/m² where it is small."]}, "run_times": {"this_property": ["r²SCAN single point with electric field gradients, 2 runs (5 atoms): 14 s (1,600 k-points) and 27 s (3,888 k-points) on 4 vCPUs (Intel Xeon).", "r²SCAN single point (5 atoms, 864 k-points): 28 s on 4 vCPUs (Intel Xeon).", "Together these used 4.6 vCPU-minutes."]}}